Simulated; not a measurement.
{"formula": "Mn(OH)Cl", "space_group": "Pnma", "property": "effective masses", "method": {"name": "r²SCAN+U+rVV10 without spin–orbit coupling or phonons, as the bare bands' conductivity masses, averaged over each edge's carriers at 300 K", "program": "The DFT code and BoltzTraP2 26.3.1"}, "notes": ["The layers lie in the ab plane.", "A carrier's mass is the harmonic mean over directions.", "The distance to the next band is the least at one k-point, among the states within 0.1 eV of the edge.", "The masses are averaged over magnetic domains.", "The moments are held in their order, which a real crystal may have lost at 300 K. Another order, even of nearly the same energy, can halve or double a heavy mass.", "These masses can depend strongly on the U, and with the same U two codes differed by a quarter in one of our tests. Real carriers in such a crystal may hop as small polarons, which are left out.", "The remaining notes are on the crystal's structure and ground state.", "In our tests on oxides of divalent Mn or Ni, the gap in r²SCAN with a U was mostly too narrow, by up to 1.8 eV.", "r²SCAN+U+rVV10 can choose the wrong magnetic order, or give one to a crystal that really has none."], "caution": "Some of these results are doubtful; see the notes after them.", "structure": {"cell": {"a": 6.005, "b": 3.514, "c": 10.655}, "sites": [["Mn", "4c", 0.2246, 0.25, 0.0139], ["O", "4c", 0.4173, 0.25, 0.5929], ["H", "4c", 0.4296, 0.25, 0.6834], ["Cl", "4c", 0.0863, 0.25, 0.3616]], "relaxed_in": "r²SCAN+U+rVV10 (U = 1.7 eV on Mn)", "starting_structure": "a calculated one from the Open Quantum Materials Database"}, "values": {"electron_mass_mₑ": 0.39, "electron_masses_by_direction_mₑ": {"along b": 0.39, "along a": 0.39, "along c": 0.4}, "electron_mass_within_layers_mₑ": 0.39, "electron_density_of_states_mass_mₑ": 0.39, "effective_density_of_conduction_states_at_300_K_per_cm3": 6.1e+18, "distance_to_the_next_conduction_band_of_its_spin_eV": 0.76, "hole_mass_mₑ": 11, "hole_masses_by_direction_mₑ": {"along a": 6.8, "along b": 14, "along c": 23}, "hole_mass_within_layers_mₑ": 9.2, "hole_density_of_states_mass_mₑ": 13, "effective_density_of_valence_states_at_300_K_per_cm3": 1.2e+21, "distance_to_the_next_valence_band_of_its_spin_eV": 0.0}, "ground_state": {"method": "r²SCAN+U+rVV10", "program": "dft", "energy_above_hull_meV_per_atom": 0, "magnetic_order": "antiferromagnetic"}, "notes_on_the_results": {"notes": ["The magnetic cell is twice as large as the crystal's primitive cell. That folds the bands, so the next band can be the same one, brought from another wavevector."], "on_the_method": {"known_error": "We have no test on magnets or on bands as narrow as its holes', whose masses depend strongly on the functional and the U, and whose real carriers often hop as small polarons."}}, "run_times": {"this_property": ["r²SCAN+U+rVV10 single point with band energies, 7 runs (32 atoms, 100 k-points, spin-polarised): from 17 s (bands at 1 k-point) to 1.7 min (bands at 320 k-points) on 16 vCPUs (AMD EPYC), summing to 7.1 min.", "BoltzTraP2, band interpolation and Boltzmann transport (32 atoms, 18 bands, 566 irreducible k-points): 26 s on 4 vCPUs (AMD EPYC).", "Together these used 1.9 vCPU-hours."]}}